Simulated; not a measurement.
{"material": "Re(0001) on Ta₂O₅(100) (B-type pentoxide structure)", "family": "metal films on oxides and halides", "design": {"metal": "Re(0001)", "substrate": "Ta2O5(100)"}, "interface": "Re(0001) on Ta₂O₅(100) (B-type pentoxide structure)", "metal_structure": "hcp", "model": "A clean film on a clean face, at 0 K. It is strained to a common cell with at least six of its atoms to a layer, and never to a smaller one or a multiple of that, even where the two lattices match, so it usually meets the face at many different sites. The work of adhesion is the work to part them, or twice the metal's surface energy if that is less. The contact angle follows from it by the Young–Dupré equation.", "method": "r²SCAN+rVV10 with PAW at 450 eV, in the DFT code. The learned potential PET-MAD searched for the face's reconstruction and the film's placing, and DFT relaxed the lowest that it found, with the ceramic's lower half held and the film's outer layers rigid. There is no dipole correction. Each material's crystal and surface energy, and an insulator's band edges, were calculated once beforehand, and aren't among this design's timed runs.", "check_against_measurements": {"summary": "The work of adhesion was compared with published wetting, mostly read at second hand (Harding 1970, Ogino 1973, Li 1992, Gladkikh 2015, and others). Nearly all is of liquid drops, whose works were divided by 0.78, the median ratio of the liquids' measured tensions to the calculated surface energies. On 46 pairs, changes were 0.73 J/m² off, against 0.84 for predicting none, but changes of substrate alone were no better than predicting none, and Fe, Co and Ni on silica came out about 1 J/m² too low. So the least change is supported only for a change of metal. A single contact angle, fitted to all pairs, does better, at 0.60. Pairs that reacted in the laboratory were left out, though some are allowed here, such as Ti on MgO. The angle was not scored, and the height and the barrier are unchecked. Three pairs that were found later, on Y₂O₃ and BaTiO₃, were missed by 0.4 to 0.6 J/m², and leave those figures nearly as they are. Only 16 of the listed crystals were compared, so the rest are unchecked, as are films of Sb, Bi and compounds.", "properties": {"work of adhesion": {"bar": "missed, with an error in a change of 0.73 J/m² where at most 0.45 was allowed, and 73% of signs right where 80% were needed", "least_change_taken_as_resolved": "0.8 J/m²"}}, "failed": {"a work of adhesion's change between two substrates": "an error in a change of 0.68 J/m², against a bar of 0.45 and 0.60 for predicting no change"}}, "warnings": ["There is no Hubbard U, and no spin unless the metal is a magnet, so electrons that pass to the oxide's cations are poorly described."], "work_of_adhesion_J_per_m2": 1.25, "work_to_part_J_per_m2": 1.25, "work_to_part_before_sides_relax_J_per_m2": 2.33, "work_to_part_by_PET_MAD_J_per_m2": 0.94, "given_back_as_sides_relax_J_per_m2": {"film": 0.23, "ceramic": 0.84}, "contact_angle_degrees": 128, "metal_surface_energy_J_per_m2": 3.21, "ceramic_surface_energy_mean_of_both_faces_J_per_m2": 1.26, "first_layer_above_highest_ceramic_atom_angstrom": 1.98, "first_layer_to_nearest_ceramic_atom": {"Re–O": {"least_angstrom": 2.04, "mean_angstrom": 2.47, "film_atoms": 17, "film_atoms_near_the_least": 9, "near_means_within_angstrom": 0.35}, "Re–Ta": {"least_angstrom": 2.8, "mean_angstrom": 3.16, "film_atoms": 17, "film_atoms_near_the_least": 8, "near_means_within_angstrom": 0.35}}, "in_the_top_angstrom_of_a_cell_of_the_bare_face": "4 O and 2 Ta", "area_angstrom2": 106.8, "film_principal_strains": [0.0125, -0.0539], "angle_as_laid_between_film_shortest_in_plane_bond_and_face_shortest_repeat_degrees": 14.2, "k_mesh": [3, 3, 1], "electron_barrier_with_HSE06_edges_eV": 1.18, "ceramic_HSE06_gap_on_its_mesh_eV": 4.79, "barrier_range_over_the_middle_atoms_eV": 0.62, "barrier_definition": "The bulk's HSE06 conduction edge, lined up on the electrostatic potential at the slab's middle atoms, less the slab's r²SCAN+rVV10 Fermi level. The range is the span of those atoms' line-ups. That span is between single sites of a thin, relaxed slab, and isn't the mean's error. In 173 test designs the innermost atoms alone moved the mean by at most about 0.25 eV.", "bulk_HSE06_and_r2SCAN_edges_seconds_on_16_CPUs": 100, "crystals": ["Ta₂O₅ is indexed in C2/c, with a = 12.782 Å, b = 4.846 Å, c = 5.512 Å, β = 104.2°, as DFT relaxed it. It started from the Crystallography Open Database's entry 1528678, of Nb2O5, which PET-MAD relaxed first."], "structure_relaxed_by_PET_MAD": {"cell_angstrom": [[-9.691, 0.0, 0.0], [-4.846, -11.024, 0.0], [0.0, 0.0, 31.104]], "elements": ["O", "O", "O", "O", "O", "O", "O", "O", "Ta", "Ta", "Ta", "Ta", "Ta", "Ta", "Ta", "Ta", "O", "O", "O", "O", "O", "O", "O", "O", "O", "O", "O", "O", "O", "O", "O", "O", "O", "O", "O", "O", "O", "O", "O", "O", "Ta", "Ta", "Ta", "Ta", "Ta", "Ta", "Ta", "Ta", "O", "O", "O", "O", "O", "O", "O", "O", "O", "O", "O", "O", "O", "O", "O", "O", "Ta", "Ta", "Ta", "Ta", "Ta", "Ta", "Ta", "Ta", "O", "O", "O", "O", "O", "O", "O", "O", "O", "O", "O", "O", "O", "O", "O", "O", "O", "O", "O", "O", "O", "O", "O", "O", "Ta", "Ta", "Ta", "Ta", "Ta", "Ta", "Ta", "Ta", "O", "O", "O", "O", "O", "O", "O", "O", "Re", "Re", "Re", "Re", "Re", "Re", "Re", "Re", "Re", "Re", "Re", "Re", "Re", "Re", "Re", "Re", "Re", "Re", "Re", "Re", "Re", "Re", "Re", "Re", "Re", "Re", "Re", "Re", "Re", "Re", "Re", "Re", "Re", "Re", "Re", "Re", "Re", "Re", "Re", "Re", "Re", "Re", "Re", "Re", "Re", "Re", "Re", "Re", "Re", "Re", "Re", "Re", "Re", "Re", "Re", "Re", "Re", "Re", "Re", "Re", "Re", "Re", "Re", "Re", "Re", "Re", "Re", "Re"], "positions_angstrom": [[-9.545, -5.083, 5.5], [-4.699, -5.083, 5.5], [-9.545, -10.595, 5.5], [-4.699, -10.595, 5.5], [-4.989, -2.327, 5.5], [-9.835, -2.327, 5.5], [-4.989, -7.839, 5.5], [-9.835, -7.839, 5.5], [-8.612, -1.079, 6.303], [-3.766, -1.079, 6.303], [-8.612, -6.591, 6.303], [-3.766, -6.591, 6.303], [-5.924, -3.836, 6.302], [-10.769, -3.836, 6.302], [-5.924, -9.348, 6.302], [-10.769, -9.348, 6.302], [-7.401, -2.585, 6.341], [-2.555, -2.585, 6.341], [-7.401, -8.098, 6.341], [-12.247, -8.098, 6.341], [-11.979, -10.855, 6.339], [-7.133, -10.855, 6.339], [-7.133, -5.342, 6.339], [-11.979, -5.342, 6.339], [-9.205, -0.983, 8.094], [-4.359, -0.983, 8.094], [-9.205, -6.495, 8.094], [-4.359, -6.495, 8.094], [-5.333, -3.739, 8.094], [-10.179, -3.739, 8.094], [-5.333, -9.252, 8.094], [-10.179, -9.252, 8.094], [-6.991, -1.868, 9.439], [-2.145, -1.868, 9.439], [-6.991, -7.38, 9.439], [-11.836, -7.38, 9.439], [-7.547, -4.624, 9.439], [-2.701, -4.624, 9.439], [-7.547, -10.136, 9.439], [-12.393, -10.136, 9.439], [-6.042, -3.396, 9.828], [-10.888, -3.396, 9.828], [-6.042, -8.908, 9.828], [-10.888, -8.908, 9.828], [-8.495, -0.64, 9.827], [-3.649, -0.64, 9.827], [-8.495, -6.152, 9.827], [-3.649, -6.152, 9.827], [-5.196, -5.192, 10.637], [-10.042, -5.192, 10.637], [-5.196, -10.705, 10.637], [-10.042, -10.705, 10.637], [-9.341, -2.436, 10.637], [-4.496, -2.436, 10.637], [-9.341, -7.949, 10.637], [-4.496, -7.949, 10.637], [-6.928, -3.494, 11.793], [-2.082, -3.52, 11.806], [-6.924, -9.034, 11.76], [-11.763, -9.009, 11.752], [-7.629, -0.756, 11.783], [-2.788, -0.755, 11.796], [-7.608, -6.28, 11.741], [-2.768, -6.261, 11.777], [-6.043, -5.323, 12.478], [-10.917, -5.301, 12.585], [-6.069, -10.828, 12.531], [-10.897, -10.848, 12.484], [-8.463, -2.547, 12.623], [-3.617, -2.56, 12.623], [-8.494, -8.077, 12.504], [-3.622, -8.07, 12.526], [-5.176, -1.346, 12.966], [-9.982, -1.329, 12.956], [-5.124, -6.842, 12.962], [-9.943, -6.836, 12.978], [-9.402, -4.078, 12.956], [-4.593, -4.101, 12.989], [-9.402, -9.604, 12.974], [-4.565, -9.584, 12.957], [-7.974, -2.22, 14.494], [-3.066, -2.221, 14.378], [-7.647, -7.728, 14.237], [-12.594, -7.681, 14.305], [-6.917, -5.007, 14.224], [-11.504, -4.964, 14.368], [-6.7, -10.514, 14.341], [-11.674, -10.385, 14.214], [-9.536, -0.475, 16.66], [-4.623, -0.327, 15.849], [-9.312, -5.814, 15.782], [-4.561, -5.859, 15.72], [-5.331, -3.109, 15.652], [-9.993, -3.117, 16.559], [-4.973, -8.817, 15.874], [-9.837, -8.559, 15.745], [-8.352, -1.988, 16.369], [-3.783, -2.08, 16.233], [-8.35, -7.415, 15.921], [-3.631, -7.516, 16.02], [-6.12, -4.792, 15.864], [-10.926, -4.752, 16.209], [-6.162, -10.354, 16.135], [-10.892, -10.149, 15.876], [-7.456, -3.725, 16.943], [-2.901, -3.801, 16.639], [-7.508, -9.183, 16.85], [-12.126, -8.887, 16.876], [-7.059, -0.554, 16.75], [-2.251, -0.998, 16.696], [-6.818, -6.516, 16.809], [-11.91, -6.335, 16.98], [-19.064, -10.439, 18.988], [-16.558, -9.649, 18.882], [-13.964, -9.09, 18.932], [-11.38, -8.588, 18.87], [-18.554, -7.853, 19.015], [-19.576, -13.016, 18.955], [-17.027, -12.272, 18.821], [-14.474, -11.675, 18.87], [-11.893, -11.215, 18.875], [-20.118, -15.587, 19.055], [-17.619, -14.917, 18.769], [-15.01, -14.289, 18.841], [-22.097, -13.82, 18.895], [-20.777, -18.096, 18.856], [-18.158, -17.53, 18.919], [-15.63, -16.97, 18.785], [-22.777, -16.316, 18.998], [-20.125, -11.537, 21.13], [-17.525, -10.896, 21.083], [-14.982, -10.239, 21.089], [-12.403, -9.613, 21.049], [-19.544, -8.956, 21.167], [-20.684, -14.119, 21.172], [-18.083, -13.49, 21.041], [-15.551, -12.836, 21.046], [-12.992, -12.193, 21.074], [-21.246, -16.743, 21.123], [-18.651, -16.068, 21.144], [-16.11, -15.441, 20.962], [-13.567, -14.765, 21.09], [-16.95, -8.291, 21.093], [-14.406, -7.63, 21.088], [-16.668, -18.052, 21.058], [-23.834, -17.364, 21.145], [-19.041, -10.441, 23.379], [-16.476, -9.792, 23.379], [-13.911, -9.144, 23.379], [-11.345, -8.495, 23.379], [-18.471, -7.847, 23.379], [-19.612, -13.035, 23.379], [-17.046, -12.386, 23.379], [-14.481, -11.738, 23.379], [-11.915, -11.089, 23.379], [-20.182, -15.629, 23.379], [-17.616, -14.98, 23.379], [-15.051, -14.332, 23.379], [-22.177, -13.683, 23.379], [-20.752, -18.223, 23.379], [-18.186, -17.574, 23.379], [-15.621, -16.926, 23.379], [-22.747, -16.277, 23.379], [-20.086, -11.522, 25.604], [-17.521, -10.873, 25.604], [-14.956, -10.225, 25.604], [-12.39, -9.576, 25.604], [-19.516, -8.928, 25.604], [-20.657, -14.116, 25.604], [-18.091, -13.467, 25.604], [-15.526, -12.819, 25.604], [-12.96, -12.17, 25.604], [-21.227, -16.71, 25.604], [-18.661, -16.061, 25.604], [-16.096, -15.413, 25.604], [-13.53, -14.764, 25.604], [-16.951, -8.279, 25.604], [-14.386, -7.631, 25.604], [-16.666, -18.007, 25.604], [-23.792, -17.358, 25.604]]}, "structure_relaxed_by_DFT": {"cell_angstrom": [[-9.691, 0.0, 0.0], [-4.846, -11.024, 0.0], [0.0, 0.0, 31.104]], "elements": ["O", "O", "O", "O", "O", "O", "O", "O", "Ta", "Ta", "Ta", "Ta", "Ta", "Ta", "Ta", "Ta", "O", "O", "O", "O", "O", "O", "O", "O", "O", "O", "O", "O", "O", "O", "O", "O", "O", "O", "O", "O", "O", "O", "O", "O", "Ta", "Ta", "Ta", "Ta", "Ta", "Ta", "Ta", "Ta", "O", "O", "O", "O", "O", "O", "O", "O", "O", "O", "O", "O", "O", "O", "O", "O", "Ta", "Ta", "Ta", "Ta", "Ta", "Ta", "Ta", "Ta", "O", "O", "O", "O", "O", "O", "O", "O", "O", "O", "O", "O", "O", "O", "O", "O", "O", "O", "O", "O", "O", "O", "O", "O", "Ta", "Ta", "Ta", "Ta", "Ta", "Ta", "Ta", "Ta", "O", "O", "O", "O", "O", "O", "O", "O", "Re", "Re", "Re", "Re", "Re", "Re", "Re", "Re", "Re", "Re", "Re", "Re", "Re", "Re", "Re", "Re", "Re", "Re", "Re", "Re", "Re", "Re", "Re", "Re", "Re", "Re", "Re", "Re", "Re", "Re", "Re", "Re", "Re", "Re", "Re", "Re", "Re", "Re", "Re", "Re", "Re", "Re", "Re", "Re", "Re", "Re", "Re", "Re", "Re", "Re", "Re", "Re", "Re", "Re", "Re", "Re", "Re", "Re", "Re", "Re", "Re", "Re", "Re", "Re", "Re", "Re", "Re", "Re"], "positions_angstrom": [[-9.545, -5.083, 5.5], [-4.699, -5.083, 5.5], [-9.545, -10.595, 5.5], [-4.699, -10.595, 5.5], [-4.989, -2.327, 5.5], [-9.835, -2.327, 5.5], [-4.989, -7.839, 5.5], [-9.835, -7.839, 5.5], [-8.612, -1.079, 6.303], [-3.766, -1.079, 6.303], [-8.612, -6.591, 6.303], [-3.766, -6.591, 6.303], [-5.924, -3.836, 6.302], [-10.769, -3.836, 6.302], [-5.924, -9.348, 6.302], [-10.769, -9.348, 6.302], [-7.401, -2.585, 6.341], [-2.555, -2.585, 6.341], [-7.401, -8.098, 6.341], [-12.247, -8.098, 6.341], [-11.979, -10.855, 6.339], [-7.133, -10.855, 6.339], [-7.133, -5.342, 6.339], [-11.979, -5.342, 6.339], [-9.205, -0.983, 8.094], [-4.359, -0.983, 8.094], [-9.205, -6.495, 8.094], [-4.359, -6.495, 8.094], [-5.333, -3.739, 8.094], [-10.179, -3.739, 8.094], [-5.333, -9.252, 8.094], [-10.179, -9.252, 8.094], [-6.991, -1.868, 9.439], [-2.145, -1.868, 9.439], [-6.991, -7.38, 9.439], [-11.836, -7.38, 9.439], [-7.547, -4.624, 9.439], [-2.701, -4.624, 9.439], [-7.547, -10.136, 9.439], [-12.393, -10.136, 9.439], [-6.042, -3.396, 9.828], [-10.888, -3.396, 9.828], [-6.042, -8.908, 9.828], [-10.888, -8.908, 9.828], [-8.495, -0.64, 9.827], [-3.649, -0.64, 9.827], [-8.495, -6.152, 9.827], [-3.649, -6.152, 9.827], [-5.196, -5.192, 10.637], [-10.042, -5.192, 10.637], [-5.196, -10.705, 10.637], [-10.042, -10.705, 10.637], [-9.341, -2.436, 10.637], [-4.496, -2.436, 10.637], [-9.341, -7.949, 10.637], [-4.496, -7.949, 10.637], [-6.93, -3.494, 11.773], [-2.068, -3.501, 11.774], [-6.913, -9.02, 11.738], [-11.77, -9.007, 11.722], [-7.632, -0.742, 11.754], [-2.789, -0.742, 11.762], [-7.606, -6.262, 11.74], [-2.772, -6.255, 11.745], [-6.06, -5.292, 12.568], [-10.94, -5.287, 12.584], [-6.082, -10.814, 12.527], [-10.905, -10.816, 12.518], [-8.472, -2.54, 12.572], [-3.598, -2.53, 12.648], [-8.465, -8.041, 12.549], [-3.631, -8.065, 12.508], [-5.167, -1.323, 12.947], [-9.994, -1.319, 12.931], [-5.114, -6.833, 12.958], [-9.946, -6.813, 12.95], [-9.408, -4.061, 12.954], [-4.582, -4.083, 12.964], [-9.411, -9.582, 12.944], [-4.562, -9.586, 12.946], [-7.93, -2.144, 14.397], [-3.013, -2.172, 14.35], [-7.686, -7.754, 14.262], [-12.514, -7.675, 14.226], [-6.825, -5.004, 14.307], [-11.573, -4.954, 14.325], [-6.735, -10.494, 14.297], [-11.69, -10.366, 14.225], [-9.536, -0.415, 16.608], [-4.583, -0.225, 15.712], [-9.3, -5.67, 15.603], [-4.472, -5.785, 15.655], [-5.285, -3.021, 15.527], [-9.998, -3.015, 16.438], [-4.97, -8.746, 15.749], [-9.915, -8.452, 15.672], [-8.354, -1.931, 16.229], [-3.825, -1.957, 16.274], [-8.457, -7.273, 15.944], [-3.588, -7.458, 15.909], [-5.972, -4.681, 15.983], [-10.924, -4.658, 16.149], [-6.147, -10.26, 16.062], [-10.856, -10.083, 15.885], [-7.484, -3.582, 16.841], [-2.879, -3.681, 16.59], [-7.494, -9.181, 16.824], [-12.213, -8.842, 16.854], [-7.059, -0.535, 16.673], [-2.263, -0.908, 16.701], [-6.77, -6.549, 16.624], [-11.876, -6.293, 16.843], [-19.03, -10.392, 18.923], [-16.514, -9.561, 18.88], [-13.898, -9.049, 18.848], [-11.352, -8.536, 18.843], [-18.496, -7.783, 18.924], [-19.558, -12.972, 18.86], [-16.988, -12.204, 18.801], [-14.448, -11.63, 18.823], [-11.853, -11.156, 18.798], [-20.05, -15.568, 19.006], [-17.596, -14.87, 18.673], [-15.021, -14.23, 18.851], [-22.064, -13.776, 18.872], [-20.757, -17.936, 18.554], [-18.11, -17.479, 18.942], [-15.581, -16.924, 18.652], [-22.774, -16.22, 18.957], [-20.083, -11.468, 21.001], [-17.49, -10.83, 21.019], [-14.941, -10.191, 20.985], [-12.369, -9.548, 20.979], [-19.497, -8.89, 21.046], [-20.664, -14.052, 21.093], [-18.073, -13.432, 20.917], [-15.529, -12.775, 21.006], [-12.962, -12.122, 20.957], [-21.222, -16.671, 21.021], [-18.634, -16.023, 21.077], [-16.096, -15.391, 20.887], [-13.55, -14.698, 21.024], [-16.912, -8.199, 20.974], [-14.378, -7.593, 20.963], [-16.62, -17.99, 20.982], [-23.799, -17.309, 21.0], [-19.006, -10.367, 23.315], [-16.441, -9.719, 23.315], [-13.875, -9.07, 23.315], [-11.31, -8.422, 23.315], [-18.436, -7.773, 23.315], [-19.576, -12.961, 23.315], [-17.011, -12.313, 23.315], [-14.445, -11.664, 23.315], [-11.88, -11.016, 23.315], [-20.146, -15.555, 23.315], [-17.581, -14.907, 23.315], [-15.016, -14.258, 23.315], [-22.142, -13.61, 23.315], [-20.716, -18.149, 23.315], [-18.151, -17.501, 23.315], [-15.586, -16.852, 23.315], [-22.712, -16.204, 23.315], [-20.051, -11.448, 25.54], [-17.486, -10.8, 25.54], [-14.92, -10.151, 25.54], [-12.355, -9.503, 25.54], [-19.481, -8.854, 25.54], [-20.621, -14.042, 25.54], [-18.056, -13.394, 25.54], [-15.49, -12.745, 25.54], [-12.925, -12.097, 25.54], [-21.191, -16.636, 25.54], [-18.626, -15.988, 25.54], [-16.061, -15.339, 25.54], [-13.495, -14.691, 25.54], [-16.916, -8.206, 25.54], [-14.35, -7.557, 25.54], [-16.631, -17.933, 25.54], [-23.757, -17.285, 25.54]]}, "run_times": ["search of a film's placings with PET-MAD (180 atoms): 238 s on 16 vCPUs (AMD EPYC).", "r²SCAN+rVV10 relaxation of a slab, 5 runs (68 to 180 atoms): 69 to 1,953 s each on 16 vCPUs (AMD EPYC).", "r²SCAN+rVV10 levels of a slab (180 atoms): 159 s on 16 vCPUs (AMD EPYC)."]}